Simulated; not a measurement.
{"formula": "Cu2CdGeTeS3", "space_group": "Cm", "property": "point defect", "of": {"defect": "Te vacancy"}, "method": {"name": "r²SCAN supercell at one k-point, searched from several starting structures in PBEsol, corrected for its size, and set against HSE06's band edges", "program": "VASP 6.6.1, with our DFT code for the band edges and the permittivity, and pydefect 0.10.1 for the correction", "known_error": "Seven anion vacancies' levels were 0.6 eV from measured ones on average; formation energies were 0.5 eV off for Schottky and Frenkel pairs, nearly all in halides, and a like calculation of neutral oxygen vacancies was 0.8 eV off."}, "notes": ["The remaining notes are on the crystal's structure and ground state.", "r²SCAN puts Cu's and Ag's filled d levels too high, so such a compound's gap is typically 0.6 to 1.1 eV too narrow, and can close."], "caution": "Some of these results are doubtful; see the notes after them.", "values": {"host_band_gap_eV": 1.2, "stable_charges": [0], "further_charges_may_be_stable": true, "transition_levels": [], "formation_energy_with_fermi_level_at_valence_band_top_eV": {"0": 1.35}, "formation_energy_with_fermi_level_in_mid_gap_eV": 1.35, "growth_for_these_energies": {"favours_the_defect": "most", "chemical_potentials_from_elements_at_0_K_eV": {"Te": -0.13}, "in_equilibrium_with": ["the phases into which the crystal would decompose, in its place", "elemental Ge", "solid GeTe from Alexandria"]}, "opposite_growth": {"chemical_potentials_from_elements_at_0_K_eV": {"Te": -0.06}, "in_equilibrium_with": ["the phases into which the crystal would decompose, in its place", "solid CdTe from the Materials Project", "solid GeTe from Alexandria", "solid Cu₅Ge₂S₇ (structure by analogy)", "solid Cu₂CdGeS₄ from the Materials Project", "solid GeS₂ from the Materials Project"], "adds_to_formation_energy_eV": 0.07}}, "structure": {"cell": {"a": 8.033, "b": 7.992, "c": 6.672, "beta": 125.58}, "sites": [["Cu", "4b", 0, 0.2234, 0], ["Cd", "2a", 0.4881, 0, 0.4547], ["Ge", "2a", 0.9656, 0, 0.4669], ["Te", "2a", 0.3575, 0, 0.7596], ["S", "2a", 0.8784, 0, 0.7346], ["S", "4b", 0.3474, 0.2754, 0.2073]], "relaxed_in": "r²SCAN", "starting_structure": "a calculated one from the Open Quantum Materials Database"}, "ground_state": {"method": "r²SCAN", "program": "our DFT code", "energy_above_hull_meV_per_atom": 41, "magnetic_order": "none"}, "notes_on_the_results": {"notes": ["Charges from +2 to 0 were calculated, in a supercell of 48 atoms whose images lie 10.4 Å apart. There, at one mean-value k-point, away from Γ, VASP relaxed six defect structures with PBEsol, and then, with r²SCAN, the best at each charge that the defect held. A relaxation stops, often at its first step in the second functional, once it is predicted to gain under 4 meV more in the first or 8 meV in the second, and that gain is counted. One that runs out of steps may have up to 50 meV left. The size correction (after Kumagai and Oba) uses a static permittivity of 11.2 to 11.7 by axis, from our DFT code's perturbation theory with r²SCAN. That functional gives this crystal a direct gap of only 0.50 eV, so the permittivity is a rough one, from a coarse k-mesh that avoids the points of high symmetry.", "Aligned by the mean electrostatic potential, HSE06's valence-band top lies 0.57 eV below r²SCAN's, and its conduction-band bottom 0.12 eV above r²SCAN's, whose gap is 0.51 eV with the supercell's settings. These values leave out spin–orbit coupling, which hardly changes the ground state's gap. Unless it is said below, a deep level stays put while those edges move, so its depth changes by that edge's shift.", "The defect is neutral at every Fermi level, with no level in the gap.", "At a charge of 0, its nearest Ge (at first 2.56 Å away) moves about 0.5 Å inwards, its 2 nearest Cu (at first 2.58 Å away) move about 0.35 Å outwards, and its nearest Cd (at first 2.78 Å away) moves about 0.05 Å outwards.", "These energies put the crystal 41 meV per atom above its competing phases of other formulas, so it is taken as level with them, which narrows the chemical potentials' range or fixes them.", "No run was made at a negative charge, since the search stops where PBEsol shows no level of the defect's own for more electrons, so such a state isn't ruled out."]}, "run_times": {"this_property": ["Our DFT code, r²SCAN single point (8 atoms, 60 k-points): 6 s on 4 vCPUs (AMD EPYC).", "Our DFT code, HSE06 single point with band energies (8 atoms, 80 k-points, bands at 1 k-point): 44 s on 16 vCPUs (AMD EPYC).", "Our DFT code, r²SCAN single point with band energies (8 atoms, 5×5×5 k-mesh, bands at 4 k-points): 11 s on 4 vCPUs (AMD EPYC).", "Our DFT code, r²SCAN DFPT permittivity and Born charges with their ground state (8 atoms, 48 k-points): 69 s on 16 vCPUs (AMD EPYC).", "Our DFT code, r²SCAN DFPT Γ-point phonons with their ground state (8 atoms, 48 k-points): 9.9 min on 16 vCPUs (AMD EPYC).", "pydefect, finite-size charge corrections, 3 runs: 2 s each on 4 vCPUs, summing to 6 s.", "Its runs, timed or not, include those on the perfect crystal, and any on an element, but not those behind its hull of competing phases."]}}